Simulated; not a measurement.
{"formula": "Y2Mo3O12", "space_group": "P-42_1m", "property": "large polarons", "method": {"name": "r²SCAN, by Fröhlich's model and Feynman's solution of it, from the band masses, the Born charges and the vibrations at Γ", "program": "dft", "known_error": "In our tests on six simple semiconductors and halides, the electrons' coupling lay within 20% of the value that follows from measurements in five (listed by Devreese, arXiv:cond-mat/0004497) and was half of it in CuCl (whose measured phonon we took from memory), and holes, edges of d or f bands and compounds of Pb, Bi or Po weren't tested."}, "notes": ["Masses are in electron masses, at the polar phonons' energy from each band edge, and α is the Fröhlich coupling. The model leaves out short-range forces, which can trap a carrier whatever its α.", "Here k is in the reciprocal vectors of the cell that is given.", "The remaining notes are on the crystal's structure and ground state.", "A real form can lie above another if it is made at high pressure or temperature. DFT can also misrank two forms, as r²SCAN puts rutile above anatase, and hcp Co above bcc.", "In a wide-gap oxide of Ti, V, Nb, Ta, Mo or W, the gap in r²SCAN is typically 0 to 15% below the measured edge of absorption, by our tests."], "caution": "The crystal's structure or ground state is in some doubt; see the notes after the results.", "values": {"electron_frohlich_coupling": 4.11, "electron_polaron_binding_meV": 249, "electron_polaron_mass_m_e": 5.3, "hole_frohlich_coupling": null, "hole_polaron_binding_meV": null, "hole_polaron_mass_m_e": null, "mean_longitudinal_polar_phonon_meV": 57}, "structure": {"cell": {"a": 7.366, "c": 10.569}, "sites": [["Y", "4e", 0.1865, 0.6865, 0.2615], ["Mo", "2a", 0, 0, 0], ["Mo", "4e", 0.2069, 0.7069, 0.6444], ["O", "4e", 0.1946, 0.6946, 0.4789], ["O", "4e", 0.3734, 0.8734, 0.6904], ["O", "8f", 0.0045, 0.225, 0.704], ["O", "8f", 0.0407, 0.8095, 0.0967]], "relaxed_in": "r²SCAN", "starting_structure": "a calculated one from the Materials Project"}, "ground_state": {"method": "r²SCAN", "program": "dft", "energy_above_hull_meV_per_atom": 8, "magnetic_order": "none"}, "notes_on_the_results": {"notes": ["ε∞ is 3.22 and ε₀ is 8.21, and 1/ε∞ − 1/ε₀, as a mean over directions, is 0.188. The longitudinal polar modes that screen most lie between 33 and 123 meV. One mean stands for them only roughly.", "Electrons, at Γ: the conductivity mass is 2.0, and α uses ⟨√m⟩² = 1.8. Summed over the polar modes, α is 4.11, and with a mean phonon of 57 meV the length √(ħ/2mω) is 6.1 Å. The polaron is bound by 249 meV, and its mass is 5.3.", "Holes, at a point near k = (0.25, 0.25, 0.5): the conductivity mass is 44, and α uses ⟨√m⟩² = 24. Summed over the polar modes, α is 14.93, and with a mean phonon of 58 meV the length √(ħ/2mω) is 1.7 Å. The polaron is bound by 1530 meV, and its mass is 42000. With the band's anisotropy, the coupling adds to the polaron's mass, to first order, as α = 17.09 would in a round band. By direction and band, the masses run from about 11 to 83 or more, so one mass stands for them only roughly. The polaron's binding and mass are unsure, since so strongly coupled a carrier may well trap itself and hop, which a large polaron's model doesn't describe. The conductivity mass and the polaron's mass are unsure, since they depend on how the band is interpolated and averaged between the calculated directions. None of these numbers for the holes counts as a value, since in some directions their band turns back short of the energy at which its mass is fitted, so that the fitted masses jump from one direction to the next, and since in r²SCAN another valley at a point near k = (0.24, 0.24, 0), or a flat stretch of the band, lies within 0.05 eV of their edge, and the model leaves that out.", "Each band within 0.12 eV of an edge is calculated out to 0.4 Å⁻¹ from it, and interpolated smoothly between the calculated directions. The conductivity mass is from the carriers' mean squared speed in those bands, by Boltzmann's weights. Their kT is set to two fifths of the phonons' energy, so that a parabolic band's current would be carried at that energy.", "For the coupling and the range of masses, a band is taken as a parabola in each direction, which understates α and the polaron's mass where it flattens further out. Where it doesn't reach the phonons' energy, the parabola is fitted where it comes nearest to that, and is rough. In the coupling, a split-off band counts by its Boltzmann factor at 300 K, or is left out if it's over 0.04 eV away and flat in some direction. A polaron's mass is the conductivity mass times the factor that Feynman's whole solution gives for the ellipsoid that best fits its band.", "The remaining notes are on the crystal's structure and ground state.", "The crystal lies 8 meV per atom above another structure of this formula, one built by analogy with a form of Sm₂Mo₃O₁₂, in space group C2/c."]}, "run_times": {"this_property": ["r²SCAN DFPT Γ-point phonons, permittivity and Born charges with their ground state (34 atoms, 3×3×3 k-mesh, further k-points of its own for the field's response): 1.7 min on 16 vCPUs (AMD EPYC).", "r²SCAN single point with band energies, 4 runs (34 atoms, 3×3×3 k-mesh): from 10 s (bands at 7 k-points) to 54 s (bands at 91 k-points) on 16 vCPUs (AMD EPYC), summing to 1.8 min.", "Together these used 57 vCPU-minutes."]}}